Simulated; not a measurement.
{"formula": "K2TlCuCl5", "space_group": "P4/mmm", "property": "relaxed structure and formation energy", "method": {"name": "r²SCAN+U+rVV10 (U = 3 eV on Cu)", "program": "our DFT code", "known_error": "On oxides, oxysalts and halides of mono- and divalent Cu in our tests, each left out of the fit of its elements' energies, it missed measured formation enthalpies by 0.02 eV per atom on average. Its competing phases and elements may have used any of our builds. Put on one zero, their energies agreed within 0.13 meV per atom in nine of ten, but about one magnetic run in fifty ended in another state."}, "notes": ["A learned potential took the relaxation's first steps, and DFT finished it. No distortion of lower symmetry was looked for, except any that an order of spins or orbitals brings, so the crystal may be unstable against one.", "The values with spin–orbit coupling rest on a further run, with no atom moved. All the others leave it out. In our tests on six compounds, our DFT code and VASP differed by 0.01 eV per atom on average in the coupling's effect on the formation energy.", "The hull is built from a list of measured and predicted phases of these elements, in the same method. Most of those were relaxed by a learned potential and then loosely by DFT, which in a few left the potential's cell as it was.", "The energies of the metals with a U, and of O₂, F₂ and Cl₂, each have a shift that is fitted to measured formation enthalpies.", "The states at the Fermi level are averaged over about 0.1 eV.", "A label such as Cl1 counts that element's sites, in the structure's order.", "The formation energy is relative to bcc K, hcp Tl, Cu's fitted energy and Cl₂'s fitted energy.", "Our list of phases has no other structure of this formula, so none was compared."], "caution": "Some of these results are doubtful; see the notes after them.", "structure": {"cell": {"a": 4.612, "c": 11.089}, "sites": [["K", "2g", 0, 0, 0.2918], ["Tl", "1c", 0.5, 0.5, 0], ["Cu", "1d", 0.5, 0.5, 0.5], ["Cl", "1a", 0, 0, 0], ["Cl", "2e", 0, 0.5, 0.5], ["Cl", "2h", 0.5, 0.5, 0.2631]], "relaxed_in": "r²SCAN+U+rVV10 (U = 3 eV on Cu)", "before_relaxation": {"source": "a calculated one from the Alexandria database", "space_group": "P4/mmm", "cell": {"a": 4.734, "c": 11.218}, "sites": [["K", "2g", 0, 0, 0.2896], ["Tl", "1c", 0.5, 0.5, 0], ["Cu", "1d", 0.5, 0.5, 0.5], ["Cl", "1a", 0, 0, 0], ["Cl", "2e", 0, 0.5, 0.5], ["Cl", "2h", 0.5, 0.5, 0.2694]]}}, "values": {"formation_energy_eV_per_atom": -1.478, "energy_above_hull_meV_per_atom": 38, "band_gap_eV": 0.0, "states_at_fermi_level_per_eV_per_atom": 0.25, "unenhanced_sommerfeld_coefficient_mJ_per_K2_per_mol_of_atoms": 0.58, "density_g_per_cm3": 3.69, "volume_Å3_per_atom": 26.2, "magnetic_order": "none", "list_of_orders": [{"order": "spins opposed in all of the Cu–Cu pairs at 4.61 Å and all at 11.11 Å (0.2 μB on Cu)", "energy_meV_per_magnetic_atom": -11.7}, {"order": "spins opposed in half of the Cu–Cu pairs at 4.61 Å and none at 11.11 Å (0.2 μB on Cu)", "energy_meV_per_magnetic_atom": -4.8}, {"order": "spins opposed in half of the Cu–Cu pairs at 4.61 Å and all at 11.11 Å (0.2 μB on Cu)", "energy_meV_per_magnetic_atom": -4.4}, {"order": "spins opposed in all of the Cu–Cu pairs at 4.61 Å and none at 11.11 Å (0.2 μB on Cu)", "energy_meV_per_magnetic_atom": -2.7}, {"order": "no moments", "energy_meV_per_magnetic_atom": 0}], "formation_energy_with_spin_orbit_eV_per_atom": -1.46, "band_gap_with_spin_orbit_eV": 0.0, "states_at_fermi_level_with_spin_orbit_per_eV_per_atom": 0.25, "dimensions_of_bonding": 3, "is_polar": false, "nearest_neighbours_Å": {"Cu–Cl": 2.31, "Tl–Cl": 2.92, "K–Cl": 3.24}, "neighbours": {"K": "9 Cl (1 at 3.24, 4 at 3.26 and 4 at 3.28 Å)", "Tl": "6 Cl (2 at 2.92 and 4 at 3.26 Å)", "Cu": "6 Cl (4 at 2.31 and 2 at 2.63 Å) [CuCl₆ octahedron, uneven bonds]", "Cl1": "2 K at 3.24 Å and 4 Tl at 3.26 Å", "Cl2": "2 Cu at 2.31 Å (180° apart) and 4 K at 3.26 Å", "Cl3": "1 Cu at 2.63 Å, 1 Tl at 2.92 Å (Cu–Cl–Tl 180°) and 4 K at 3.28 Å"}, "shortest_distances_of_other_pairs_Å": {"K–Cu": 4.0}, "lowest_mixture_of_other_formulas": [{"formula": "KCuCl3", "space_group": "P2_1/c", "share_of_atoms": 0.333, "formation_energy_eV_per_atom": -1.373, "structure_is_from": "the Materials Project"}, {"formula": "K2CuCl3", "space_group": "Pnma", "share_of_atoms": 0.267, "formation_energy_eV_per_atom": -1.749, "structure_is_from": "the Materials Project"}, {"formula": "K3TlCl6", "space_group": "P2_1/c", "share_of_atoms": 0.222, "formation_energy_eV_per_atom": -1.738, "structure_is_by_analogy": true}, {"formula": "TlCl", "space_group": "Pm-3m", "share_of_atoms": 0.178, "formation_energy_eV_per_atom": -1.158, "structure_is_from": "the Materials Project"}], "energy_above_that_mixture_meV_per_atom": 38}, "notes_on_the_results": {"notes": ["Through its 6 Cl, Tl shares edges with 4 Tl, and corners with 4 Tl (Tl–Cl–Tl 180°) and 2 Cu. Through its 6 Cl, Cu shares corners with 2 Tl and 4 Cu (Cu–Cl–Cu 180°). That count leaves out K.", "This is the lowest state found from seven collinear starts. The list's distances and energies, per Cu, are from rougher runs with fewer k-points, on the structure relaxed from parallel spins. With the two compared states relaxed and with the full k-points, the lowest of them no longer lies lower.", "Occupations of the d shells' natural orbitals, out of 1 for each spin, with U = 3 eV on Cu: Cu, 1.00 × 3, 0.96, 0.86 in both spins.", "The crystal comes out as a metal with its U, which suits insulators: a U favours moments, and an order of charges or orbitals that would open a gap can be missed."]}, "run_times": {"relaxation_and_ground_state": ["The learned potential PET-MAD, first guess at the structure, which DFT may not use (9 atoms): 12 s on 4 vCPUs (AMD EPYC).", "Our DFT code, r²SCAN+U+rVV10 single point, 9 runs (9 atoms): from 9 s (150 k-points, light settings) to 19 s (36 k-points, spin-polarised) on 4 vCPUs (Intel Xeon), summing to 2.1 min.", "Our DFT code, r²SCAN+U+rVV10 single point, 5 runs (18 atoms, spin-polarised, light settings): from 8 s to 20 s (both of those: 64 k-points) on 16 vCPUs, summing to 70 s.", "Our DFT code, r²SCAN+U+rVV10 search for the lowest filling of the orbitals (9 atoms, 18 k-points, spin-polarised, light settings): 82 s on 4 vCPUs (Intel Xeon).", "Our DFT code, r²SCAN+U+rVV10 relaxation, 8 runs: from 9 s (9 atoms, 192 k-points, spin-polarised, 6 steps) to 49 s (18 atoms, 243 k-points, spin-polarised, 2 steps) on 16 vCPUs, summing to 3.8 min.", "Our DFT code, r²SCAN+U+rVV10 relaxation (18 atoms, 100 k-points, spin-polarised, 6 steps): 8.6 min on 16 vCPUs (Intel Xeon).", "Our DFT code, r²SCAN+U+rVV10 relaxation (18 atoms, 243 k-points, spin-polarised, 2 steps): 2.1 min on 32 vCPUs (Intel Xeon).", "Our DFT code, r²SCAN+U+rVV10 single point, 2 runs (18 atoms, 243 k-points, spin-polarised): 3.2 to 5.6 min each on 16 vCPUs (Intel Xeon).", "Our DFT code, r²SCAN+U+rVV10 single point with band energies (9 atoms, 486 k-points, bands at 111 k-points): 15 s on 16 vCPUs (Intel Xeon).", "Our DFT code, r²SCAN+U+rVV10 single point with density of states (9 atoms, 147 k-points, 1,176-point k-mesh for the density of states): 4 s on 16 vCPUs (AMD EPYC).", "Our DFT code, r²SCAN+U+rVV10+SOC single point with density of states (9 atoms, 147 k-points, 1,176-point k-mesh for the density of states): 13 s on 16 vCPUs (AMD EPYC).", "Together these used 7.5 vCPU-hours."]}}